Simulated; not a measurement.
{"formula": "Li7CmO6", "space_group": "P1", "property": "effective masses", "method": {"name": "r²SCAN without spin–orbit coupling or phonons, as the bare bands' conductivity masses, averaged over each edge's carriers at 300 K", "program": "The DFT code and BoltzTraP2 26.3.1", "known_error": "We have no test on magnets or on bands as narrow as its electrons', whose masses depend strongly on the functional, and whose real carriers often hop as small polarons."}, "notes": ["A carrier's mass is the harmonic mean over directions.", "The distance to the next band is the least at one k-point, among the states within 0.1 eV of the edge.", "A density-of-states mass is that of one band with both spins which would hold as many carriers.", "The moments are held in their order, which a real crystal may have lost at 300 K. Another order, even of nearly the same energy, can halve or double a heavy mass.", "In reality an actinide's 5f bands are much changed by spin–orbit coupling and by correlation, which are left out, so the figures for any edge that is made of them are only a rough guide.", "Coordinates of k are in the reciprocal axes of the conventional cell.", "The remaining notes are on the crystal's structure and ground state.", "Nearly all the compounds of Cm from which the hull is built are copies of like elements' compounds, so a missing competing phase is likelier than usual.", "A partly filled 5f shell has several states in r²SCAN, and a calculation can end in one that is up to 0.1 eV per atom above the lowest, with another gap and another ranking of the magnetic orders. An order of the 5f electrons can distort a crystal far more here than it really does: in our tests it strained a cubic one by 3.5%.", "The ground state's moments on curium are the spins alone, without the orbital moments that spin–orbit coupling brings. The real moments on curium, and their order, may be quite different, or they may vanish.", "r²SCAN puts the filled 5f levels of curium too high and the empty ones too low, so the real gap may be much wider than r²SCAN's, as it was by 1.5 to 2 eV in our tests of three dioxides.", "r²SCAN can choose the wrong magnetic order, or give one to a crystal that really has none."], "caution": "Some of these results are doubtful; see the notes after them.", "structure": {"cell": {"a": 5.559, "b": 5.583, "c": 6.041, "alpha": 62.86, "beta": 89.42, "gamma": 61.21}, "sites": [["Li", "1a", 0, 0, 0], ["Li", "1a", 0.0106, 0.4649, 0.716], ["Li", "1a", 0.138, 0.4107, 0.3002], ["Li", "1a", 0.2423, 0.8532, 0.7174], ["Li", "1a", 0.4299, 0.2905, 0.001], ["Li", "1a", 0.643, 0.084, 0.7061], ["Li", "1a", 0.7378, 0.5518, 0.9972], ["Cm", "1a", 0.5094, 0.7035, 0.3614], ["O", "1a", 0.1286, 0.216, 0.0965], ["O", "1a", 0.3126, 0.5152, 0.6233], ["O", "1a", 0.3837, 0.5926, 0.1061], ["O", "1a", 0.594, 0.8238, 0.6209], ["O", "1a", 0.7412, 0.8462, 0.1004], ["O", "1a", 0.9082, 0.2343, 0.6209]], "relaxed_in": "r²SCAN", "starting_structure": "a guess, made by putting other elements into another crystal's structure, with its cell estimated from like compounds, by learned potentials and a fit to DFT's volumes"}, "values": {"electron_mass_mₑ": 5.9, "electron_masses_by_direction_mₑ": {"at 4° from c": 2.9, "at 25° from the normal to the ac plane": 8.2, "at 17° from [11−1]": 25}, "electron_density_of_states_mass_mₑ": 5.6, "effective_density_of_conduction_states_at_300_K_per_cm3": 3.3e+20, "conduction_bottom_at": "near k = (−0.02, 0.39, 0.53)", "distance_to_the_next_conduction_band_of_its_spin_eV": 0.13, "distance_to_the_conduction_bottom_of_the_other_spin_eV": 1.92, "hole_mass_mₑ": 2.4, "hole_masses_by_direction_mₑ": {"at 11° from [1−11]": 0.97, "at 9° from [10−1]": 6.0, "at 12° from b": 13}, "hole_density_of_states_mass_mₑ": 2.5, "effective_density_of_valence_states_at_300_K_per_cm3": 9.6e+19, "valence_top_at": "Γ", "distance_to_the_next_valence_band_of_its_spin_eV": 0.7, "distance_to_the_valence_top_of_the_other_spin_eV": 1.07}, "ground_state": {"method": "r²SCAN", "program": "dft", "energy_above_hull_meV_per_atom": 51, "magnetic_order": "ferromagnetic"}, "notes_on_the_results": {"notes": ["The gap of these bands, 0.28 eV, is well under HSE06's, 1.32, so their edges may be other states than the real ones, or have other shapes.", "The remaining notes are on the crystal's structure and ground state.", "The crystal's relaxation began in space group R3 with 14 atoms in the primitive cell, and didn't keep that symmetry."]}, "run_times": {"this_property": ["r²SCAN single point with band energies, 6 runs (14 atoms, 294 k-points, spin-polarised): from 37 s (bands at 265 k-points) to 71 s (bands at 320 k-points) on 16 vCPUs, summing to 5.6 min.", "BoltzTraP2, band interpolation and Boltzmann transport (14 atoms, 3 bands, 742 irreducible k-points): 15 s on 4 vCPUs (AMD EPYC).", "Together these used 91 vCPU-minutes."]}}